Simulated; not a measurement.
{"formula": "FeCo2NiN", "space_group": "P4/mmm", "property": "Bader charges", "method": {"name": "r²SCAN, with Bader's analysis of the density", "program": "our DFT code", "known_error": "In our tests on over 100 crystals, our DFT code's and VASP's mean charges of an element differed by 0.01 e in the median, and by about 0.3 e at most, in perchlorates, where our DFT code's match a calculation with all the electrons."}, "notes": ["A Bader charge is not an oxidation state: in a salt it's usually smaller, and in an alloy it also counts how the atoms share the space.", "Our own script averages the atoms' charges, and gives any maximum of the density on a bond between two like atoms of a non-metal or metalloid to those atoms.", "Electrons between the atoms, as in an electride, count as an atom's unless the density has a maximum there.", "The remaining notes are on the crystal's structure and ground state.", "r²SCAN can give a metal moments that are too large, or that the real one lacks, and can choose the wrong order."], "values": {"mean_charges_e": {"Fe": 0.76, "Co": 0.44, "Ni": -0.2, "N": -1.44}, "mean_basin_volumes_Å3": {"Fe": 10.0, "Co": 10.4, "Ni": 12.9, "N": 7.8}}, "structure": {"cell": {"a": 3.687, "c": 3.796}, "sites": [["Fe", "1a", 0, 0, 0], ["Co", "2e", 0, 0.5, 0.5], ["Ni", "1c", 0.5, 0.5, 0], ["N", "1b", 0, 0, 0.5]], "relaxed_in": "r²SCAN", "starting_structure": "a calculated one from the Alexandria database"}, "ground_state": {"method": "r²SCAN", "program": "our DFT code", "energy_above_hull_meV_per_atom": 93, "magnetic_order": "ferromagnetic"}, "run_times": {"this_property": ["Our DFT code, r²SCAN single point with Bader charges (5 atoms, 1,694 k-points, spin-polarised): 84 s on 4 vCPUs (Intel Xeon)."]}}